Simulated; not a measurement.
{"formula": "K2MgMo2O8·2H2O", "space_group": "P-1", "property": "electric field gradients and quadrupole couplings", "method": {"name": "r²SCAN", "program": "dft", "known_error": "In our tests on 74 crystals, 83 quadrupole couplings of various elements lay typically 10% from the measured ones, and within 25% four times in five, though small ones can be far off."}, "notes": ["The gradients are for atoms at rest. Vzz is the tensor's principal value of largest size. A coupling is the size of eQVzz/h, for the isotope's tabulated quadrupole moment Q (Stone, IAEA, INDC(NDS)-0833, 2021). A site's number counts its element's sites in the structure's order.", "Our tests had no ²H. Where water or a CH₃, NH₃ or NH₄ group turns, a measured coupling is an average, and can be far smaller.", "The remaining notes are on the crystal's structure and ground state.", "In a wide-gap oxide of Ti, V, Nb, Ta, Mo or W, the gap in r²SCAN is typically 0 to 15% below the measured edge of absorption, by our tests."], "caution": "The crystal's structure or ground state is in some doubt; see the notes after the results.", "structure": {"cell": {"a": 5.862, "b": 6.486, "c": 7.7, "alpha": 110.9, "beta": 96.28, "gamma": 109.25}, "sites": [["K", "2i", 0.3383, 0.7108, 0.2425], ["Mg", "1a", 0, 0, 0], ["Mo", "2i", 0.3281, 0.6634, 0.7619], ["O", "2i", 0.0515, 0.986, 0.2672], ["O", "2i", 0.1007, 0.7055, 0.8917], ["O", "2i", 0.2378, 0.3507, 0.6255], ["O", "2i", 0.3547, 0.8128, 0.613], ["O", "2i", 0.3783, 0.2318, 0.0722], ["H", "2i", 0.0745, 0.1317, 0.7041], ["H", "2i", 0.123, 0.1314, 0.389]], "relaxed_in": "r²SCAN", "starting_structure": "a calculated one from the Materials Project"}, "values": {"sites": {"K": {"Vzz_1e21_V_per_m2": 1.25, "asymmetry": 0.41, "isotope": "39K", "quadrupole_coupling_size_MHz": 1.83, "highest_NQR_line_MHz": 0.94}, "Mg": {"Vzz_1e21_V_per_m2": 0.37, "asymmetry": 0.69, "Vzz_axis": "at 89° to its shortest bond (to O)", "isotope": "25Mg", "quadrupole_coupling_size_MHz": 1.78, "highest_NQR_line_MHz": 0.495}, "Mo": {"Vzz_1e21_V_per_m2": 2.44, "asymmetry": 0.36, "isotope": "95Mo", "quadrupole_coupling_size_MHz": 1.3, "highest_NQR_line_MHz": 0.38}, "O1": {"Vzz_1e21_V_per_m2": -13.9, "asymmetry": 0.71, "isotope": "17O", "quadrupole_coupling_size_MHz": 8.61, "highest_NQR_line_MHz": 2.39}, "O2": {"Vzz_1e21_V_per_m2": 2.27, "asymmetry": 0.46, "isotope": "17O", "quadrupole_coupling_size_MHz": 1.4, "highest_NQR_line_MHz": 0.405}, "O3": {"Vzz_1e21_V_per_m2": 2.17, "asymmetry": 0.2, "isotope": "17O", "quadrupole_coupling_size_MHz": 1.35, "highest_NQR_line_MHz": 0.4}, "O4": {"Vzz_1e21_V_per_m2": 0.8, "asymmetry": 0.72, "isotope": "17O", "quadrupole_coupling_size_MHz": 0.493, "highest_NQR_line_MHz": 0.137}, "O5": {"Vzz_1e21_V_per_m2": 2.1, "asymmetry": 0.54, "isotope": "17O", "quadrupole_coupling_size_MHz": 1.3, "highest_NQR_line_MHz": 0.372}, "H1": {"Vzz_1e21_V_per_m2": 3.42, "asymmetry": 0.14, "isotope": "2H", "quadrupole_coupling_size_MHz": 0.236, "highest_NQR_line_MHz": 0.185}, "H2": {"Vzz_1e21_V_per_m2": 3.3, "asymmetry": 0.15, "isotope": "2H", "quadrupole_coupling_size_MHz": 0.228, "highest_NQR_line_MHz": 0.18}}}, "ground_state": {"method": "r²SCAN", "program": "dft", "energy_above_hull_meV_per_atom": 0, "magnetic_order": "none"}, "notes_on_the_results": {"notes": ["The remaining notes are on the crystal's structure and ground state.", "Learned potentials relaxed some other structures of this formula and put them higher, and DFT didn't calculate them, so one may still be lower."]}, "run_times": {"this_property": ["r²SCAN single point with electric field gradients (19 atoms, 160 k-points): 10 s on 16 vCPUs (AMD EPYC)."]}}